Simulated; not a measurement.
{"material": "amorphous Sc₀.₈Hf₀.₂O₀.₉₇N₀.₄₂ on 4H-SiC", "family": "amorphous insulators on GaN and silicon carbide", "design": {"channel": "4H-SiC", "host": "Sc", "guest": "Hf", "share": 0.2, "nitrogen": 0.3}, "what": "one cell of amorphous Sc₀.₈Hf₀.₂O₀.₉₇N₀.₄₂", "formula": "Hf9Sc36N18O45", "method": "Quenched from the melt with the learned potential PET-MAD, which also gave the vibrations, and relaxed with its cell in r²SCAN (our DFT code). The gap with vibrations is from one snapshot, so its difference from the gap at rest is noisy. A gap is at Γ. It passes over one filled level for every 20 anions, and up to as many empty ones that are spread over fewer than ten atoms. The optical permittivity is from r²SCAN in VASP.", "check_against_measurements": {"summary": "Barriers for holes were compared with 18 photoemission values from three groups, mostly of simple oxides on GaN. A change of insulator within one group's values was 0.63 eV off, against 1.03 eV for predicting no change, but among the metal oxides alone it was hardly better than predicting no change. Barriers for electrons failed the same check (1.6 eV off, no better than no change), and oxynitrides, the interface's own dipole and the other properties are unchecked.", "properties": {"barrier for holes": {"bar": "missed, with an error in a change of 0.63 eV, where 0.5 was allowed and predicting no change gives 1.03", "least_change_taken_as_resolved": "0.65 eV"}}, "failed": {"barrier for electrons": "an error in a change of 1.63 eV, against a bar of 0.50 and 1.60 for predicting no change"}}, "known_limit": "Against 12 measured cases on GaN and SiC, ten of this method's conduction edges were within about 0.8 eV, as often high as low. MgO's was about 3 eV too low, and that of an oxide of Al and Ti 1.5 eV too high. So a change in the barrier for electrons between insulators was no better than predicting none.", "caveats": ["By our own rule, a cell is partly crystallised if its cations' strongest Bragg peak is over half a perfect crystal's. Glassy ones have 0.15 to 0.4 of it, and some lie between.", "The hybrid's gaps of these glasses can miss those of real films by about 2 eV either way. Silica's is 9.9 eV against a measured 8.9 (Afanas'ev and Stesmans, 2000), and MgO's barriers on GaN are 2.3 eV for holes and 0.1 for electrons, against a measured 1.2 and 2.8 (Supardan and colleagues, 2019)."], "quench_ps": 14.1, "partly_crystallised": false, "gap_ev": {"r2scan": 2.979, "hse06": 3.896, "dielectric_dependent_pbe0": 4.284, "dielectric_dependent_pbe0_with_vibrations": 4.175}, "cations": {"Hf": {"anions_around": 5.444, "median_bond_angstrom": 2.066}, "Sc": {"anions_around": 5.417, "median_bond_angstrom": 2.12}}, "largest_force_left_ev_angstrom": 0.054, "structure_from_learned_potential": {"lattice_angstrom": [[11.348, 0.0, 0.0], [0.0, 11.348, 0.0], [0.0, 0.0, 11.348]], "sites_fractional": [["Hf", 0.3723, 0.3234, 0.2863], ["O", 0.7064, 0.7703, 0.6437], ["O", 0.1744, 0.5622, 0.8958], ["Hf", 0.6793, 0.9277, 0.7336], ["Sc", 0.2133, 0.4089, 0.796], ["O", 0.3395, 0.982, 0.4087], ["N", 0.6284, 0.5443, 0.7083], ["Sc", 0.6447, 0.2506, 0.2853], ["O", 0.4893, 0.5649, 0.509], ["O", 0.6908, 0.6325, 0.4138], ["N", 0.6835, 0.3121, 0.4526], ["O", 0.8398, 0.5045, 0.8567], ["O", 0.5376, 0.3867, 0.2633], ["N", 0.3942, 0.1255, 0.8916], ["Sc", 0.2991, 0.1222, 0.5021], ["Hf", 0.9483, 0.0807, 0.5544], ["Sc", 0.5499, 0.4923, 0.113], ["O", 0.0307, 0.02, 0.7155], ["Hf", 0.4209, 0.7601, 0.1336], ["Sc", 0.8702, 0.3505, 0.7467], ["O", 0.1141, 0.8473, 0.2923], ["Hf", 0.2886, 0.1811, 0.0196], ["Sc", 0.8472, 0.1659, 0.1072], ["Sc", 0.5627, 0.1825, 0.9924], ["O", 0.1156, 0.1479, 0.5117], ["O", 0.7119, 0.8289, 0.109], ["O", 0.9112, 0.1453, 0.3931], ["Sc", 0.8605, 0.3191, 0.4782], ["N", 0.4749, 0.942, 0.1105], ["O", 0.2258, 0.2374, 0.6992], ["N", 0.8406, 0.9084, 0.8176], ["N", 0.5362, 0.6484, 0.2062], ["Sc", 0.5243, 0.9632, 0.4643], ["Sc", 0.5108, 0.6994, 0.3873], ["O", 0.8015, 0.3266, 0.1926], ["Sc", 0.7884, 0.4199, 0.0088], ["N", 0.4423, 0.8076, 0.5308], ["N", 0.1602, 0.8254, 0.5957], ["N", 0.2757, 0.4456, 0.2166], ["Sc", 0.5383, 0.6934, 0.6614], ["Hf", 0.2708, 0.5065, 0.0495], ["N", 0.0269, 0.2139, 0.1549], ["Hf", 0.2348, 0.8105, 0.4125], ["Sc", 0.6312, 0.9618, 0.1981], ["Sc", 0.9657, 0.3974, 0.2137], ["Sc", 0.1658, 0.4999, 0.3497], ["O", 0.6265, 0.8571, 0.3579], ["Sc", 0.3317, 0.5259, 0.5711], ["N", 0.84, 0.4546, 0.6014], ["O", 0.1621, 0.4869, 0.6432], ["Sc", 0.6423, 0.2046, 0.594], ["Sc", 0.6571, 0.4874, 0.5214], ["Sc", 0.536, 0.4401, 0.8222], ["O", 0.9629, 0.7245, 0.0367], ["Sc", 0.9958, 0.5916, 0.9199], ["O", 0.3273, 0.0304, 0.6592], ["O", 0.7255, 0.5483, 0.1032], ["O", 0.5499, 0.0848, 0.3233], ["O", 0.973, 0.4436, 0.0405], ["O", 0.6388, 0.0253, 0.5937], ["N", 0.2157, 0.6329, 0.4568], ["O", 0.0379, 0.3549, 0.7996], ["O", 0.3654, 0.78, 0.2989], ["O", 0.2182, 0.3429, 0.9711], ["N", 0.0382, 0.3605, 0.3929], ["O", 0.6206, 0.356, 0.982], ["N", 0.4202, 0.2174, 0.1355], ["O", 0.9234, 0.6983, 0.5592], ["O", 0.9846, 0.6818, 0.7688], ["O", 0.0375, 0.5608, 0.2441], ["Sc", 0.3151, 0.6974, 0.8886], ["N", 0.4263, 0.514, 0.9726], ["Sc", 0.1926, 0.0656, 0.7767], ["Sc", 0.9635, 0.8458, 0.6872], ["Sc", 0.0111, 0.7298, 0.2142], ["O", 0.2881, 0.8816, 0.8452], ["O", 0.6159, 0.0232, 0.8872], ["Sc", 0.0422, 0.2898, 0.9685], ["Sc", 0.3802, 0.052, 0.2364], ["O", 0.383, 0.405, 0.7286], ["O", 0.6746, 0.1303, 0.1309], ["O", 0.8629, 0.756, 0.297], ["O", 0.2665, 0.6866, 0.0724], ["O", 0.5168, 0.8572, 0.7599], ["O", 0.8614, 0.2392, 0.9368], ["O", 0.8731, 0.925, 0.5506], ["Sc", 0.8109, 0.6063, 0.7], ["Sc", 0.0757, 0.0408, 0.0903], ["O", 0.282, 0.3814, 0.4634], ["N", 0.9067, 0.0074, 0.0392], ["Sc", 0.1348, 0.3306, 0.5579], ["N", 0.1086, 0.1174, 0.9302], ["Sc", 0.841, 0.85, 0.9936], ["O", 0.4598, 0.7634, 0.9562], ["Sc", 0.9249, 0.0686, 0.8626], ["Sc", 0.4103, 0.2183, 0.72], ["Sc", 0.7146, 0.6848, 0.2157], ["Hf", 0.4579, 0.9401, 0.9186], ["N", 0.8488, 0.2025, 0.635], ["O", 0.3551, 0.6665, 0.7159], ["O", 0.5813, 0.2703, 0.7501], ["O", 0.4581, 0.188, 0.55], ["Hf", 0.3263, 0.85, 0.663], ["Sc", 0.0913, 0.6512, 0.5951], ["O", 0.267, 0.1824, 0.3281], ["Sc", 0.7979, 0.7762, 0.4615], ["Sc", 0.076, 0.1932, 0.3335], ["O", 0.2477, 0.0384, 0.1196]]}, "structure_after_r2scan": {"lattice_angstrom": [[11.416, -0.066, 0.103], [-0.066, 11.397, -0.063], [0.103, -0.063, 11.221]], "sites_fractional": [["Hf", 0.3743, 0.3248, 0.2919], ["O", 0.7038, 0.7702, 0.6445], ["O", 0.1739, 0.5616, 0.8978], ["Hf", 0.6791, 0.9283, 0.7327], ["Sc", 0.2125, 0.4095, 0.7951], ["O", 0.3373, 0.9806, 0.408], ["N", 0.6267, 0.5462, 0.7081], ["Sc", 0.6434, 0.2491, 0.2848], ["O", 0.4897, 0.5675, 0.5114], ["O", 0.6914, 0.6318, 0.4127], ["N", 0.6844, 0.3108, 0.453], ["O", 0.839, 0.5039, 0.8573], ["O", 0.5391, 0.3864, 0.27], ["N", 0.3919, 0.1266, 0.891], ["Sc", 0.2972, 0.122, 0.5027], ["Hf", 0.9478, 0.0803, 0.5527], ["Sc", 0.5511, 0.4897, 0.1173], ["O", 0.0315, 0.021, 0.7141], ["Hf", 0.4238, 0.7546, 0.1294], ["Sc", 0.8691, 0.3496, 0.7487], ["O", 0.1169, 0.8437, 0.2916], ["Hf", 0.2897, 0.1853, 0.0224], ["Sc", 0.8475, 0.1643, 0.1091], ["Sc", 0.5635, 0.1836, 0.9937], ["O", 0.1151, 0.1485, 0.5109], ["O", 0.7122, 0.8269, 0.1057], ["O", 0.9148, 0.1432, 0.3907], ["Sc", 0.8605, 0.3179, 0.4791], ["N", 0.4745, 0.9385, 0.1093], ["O", 0.2279, 0.2379, 0.6956], ["N", 0.8395, 0.9097, 0.8169], ["N", 0.5389, 0.6489, 0.2048], ["Sc", 0.525, 0.9636, 0.4636], ["Sc", 0.5115, 0.7008, 0.3869], ["O", 0.8022, 0.3246, 0.1955], ["Sc", 0.7886, 0.4172, 0.0122], ["N", 0.4439, 0.8088, 0.5302], ["N", 0.159, 0.824, 0.5957], ["N", 0.285, 0.445, 0.2173], ["Sc", 0.536, 0.6949, 0.6641], ["Hf", 0.2738, 0.5061, 0.0504], ["N", 0.028, 0.2178, 0.1529], ["Hf", 0.2357, 0.8095, 0.4098], ["Sc", 0.6307, 0.9599, 0.1948], ["Sc", 0.9659, 0.3963, 0.2138], ["Sc", 0.1685, 0.4989, 0.3477], ["O", 0.6281, 0.8569, 0.3557], ["Sc", 0.33, 0.5293, 0.572], ["N", 0.8381, 0.4534, 0.6029], ["O", 0.1612, 0.4886, 0.6444], ["Sc", 0.6401, 0.2036, 0.5944], ["Sc", 0.6544, 0.4877, 0.5186], ["Sc", 0.535, 0.4415, 0.8243], ["O", 0.9641, 0.723, 0.0361], ["Sc", 0.9952, 0.5894, 0.9194], ["O", 0.3268, 0.0299, 0.6572], ["O", 0.728, 0.5453, 0.1077], ["O", 0.5488, 0.0827, 0.3221], ["O", 0.9719, 0.4417, 0.0393], ["O", 0.6391, 0.0252, 0.5929], ["N", 0.2179, 0.6316, 0.4572], ["O", 0.0376, 0.3515, 0.7946], ["O", 0.369, 0.7782, 0.2977], ["O", 0.2186, 0.3439, 0.9705], ["N", 0.0395, 0.3604, 0.3948], ["O", 0.6222, 0.3551, 0.9839], ["N", 0.4251, 0.2158, 0.1356], ["O", 0.922, 0.6979, 0.5597], ["O", 0.9868, 0.6835, 0.7699], ["O", 0.0439, 0.5581, 0.2416], ["Sc", 0.2954, 0.709, 0.8902], ["N", 0.4312, 0.5138, 0.9798], ["Sc", 0.193, 0.0646, 0.7772], ["Sc", 0.9648, 0.8462, 0.6854], ["Sc", 0.0147, 0.7256, 0.2126], ["O", 0.2788, 0.8877, 0.8455], ["O", 0.613, 0.0261, 0.8865], ["Sc", 0.0427, 0.2898, 0.967], ["Sc", 0.3813, 0.0508, 0.2351], ["O", 0.3823, 0.4077, 0.7309], ["O", 0.6754, 0.1287, 0.1294], ["O", 0.866, 0.7541, 0.2957], ["O", 0.2636, 0.6854, 0.0769], ["O", 0.5148, 0.8609, 0.7586], ["O", 0.8626, 0.2369, 0.9375], ["O", 0.8737, 0.9237, 0.5493], ["Sc", 0.809, 0.6042, 0.7014], ["Sc", 0.0761, 0.0422, 0.0887], ["O", 0.2831, 0.3823, 0.4639], ["N", 0.9084, 0.0065, 0.041], ["Sc", 0.1344, 0.3307, 0.5598], ["N", 0.1092, 0.1193, 0.9303], ["Sc", 0.8449, 0.8486, 0.9933], ["O", 0.446, 0.766, 0.9485], ["Sc", 0.9246, 0.0695, 0.8612], ["Sc", 0.4091, 0.221, 0.7203], ["Sc", 0.7167, 0.6854, 0.2155], ["Hf", 0.4549, 0.9437, 0.9176], ["N", 0.8485, 0.2018, 0.635], ["O", 0.3502, 0.6713, 0.7175], ["O", 0.5789, 0.273, 0.7505], ["O", 0.4589, 0.1874, 0.5484], ["Hf", 0.3249, 0.8503, 0.6615], ["Sc", 0.0894, 0.6503, 0.5957], ["O", 0.2687, 0.1825, 0.3285], ["Sc", 0.7992, 0.775, 0.4624], ["Sc", 0.0791, 0.1947, 0.332], ["O", 0.2465, 0.0426, 0.1207]]}, "run_times": ["r²SCAN and HSE06 on the channel's crystal in our DFT code (8 atoms): 8 s on 16 vCPUs (Intel Xeon).", "melt, quench and vibrations of the glass with PET-MAD, 6 runs (108 atoms): 2,408 to 2,634 s each on 4 vCPUs (AMD EPYC).", "r²SCAN relaxation of the glass in our DFT code, 6 runs (108 atoms): 141 to 723 s each on 16 vCPUs (AMD EPYC, Intel Xeon).", "levels of the glass in our DFT code, once with HSE06 and twice with dielectric-dependent PBE0, 6 runs (108 atoms): 315 to 1,422 s each on 16 vCPUs (AMD EPYC, Intel Xeon).", "melt and quench of the insulator on the channel with PET-MAD, 10 runs (286 atoms): 1,500 to 2,604 s each on 16 vCPUs (AMD EPYC).", "r²SCAN relaxation of the stack in our DFT code, 10 runs (382 atoms): 247 to 513 s each on 16 vCPUs (AMD EPYC, Intel Xeon)."]}